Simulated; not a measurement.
{"title": "The residual resistivity of Ta2N (anti-CdI2 type) with S on sites of N, 12.1 for each 100 of all its sites, which is 36% of its N sites", "composition, at.%": {"Ta": 66.7, "N": 21.2, "S": 12.1}, "the perfect crystal": "Ta2N (anti-CdI2 type), P-3m1 (164)", "series": ["The residual resistivity of Ta2N (anti-CdI2 type) with S on sites of N", "The residual resistivity of Ta2N (anti-CdI2 type) with defects, about 12 for each 100 of all the crystal's sites", "The residual resistivity of nitrides with S on sites of N, about 12 for each 100 of all the crystal's sites"], "method": "The Kubo–Greenwood formula, summed by our own script on the levels and velocities of plane-wave PAW DFT in VASP 6.6.1, in r²SCAN, PBEsol and LDA, all on structures that PBEsol relaxed at 520 eV on 2×2×2 k-points. Each method has one self-consistent run on each cell, on 8 other inequivalent k-points, at 400 eV, with a Gaussian smearing of 0.1 eV and the PBE PAW datasets N, S and Ta. The runs have no spin, and no moments were tried. A periodic cell conducts perfectly by itself, so each one's conductivity, as a mean over directions, was summed with an added scattering rate η of 0.1 to 0.5 eV (a Lorentzian's half width), and fitted to 1/(ρ + aη) + cη. The result is the cells' mean ρ, and the extrapolation is our own. The atoms are at rest, so it leaves out phonons, as well as grain boundaries, surfaces, spin–orbit coupling and localisation beyond the cell.", "structures found by": "Three supercells of different shapes each had 132 Ta and 66 N sites. In each, 24 random N atoms were replaced by S. Each cell was shaken and relaxed on the learned potential PET-MAD, and PBEsol then relaxed its atoms and its cell. The disorder is frozen in, and wasn't annealed. We didn't calculate whether the crystal would hold so much, or would hold it in this form, so a real film may instead have other defects, clusters or a second phase.", "our tests": "We compared about 680 of our results with about 3 defects for each 100 sites, in PBEsol, with the dilute limit by another method and program, which they needn't match exactly. In hosts with ample carriers, about 530 defects with no spin gave a median of 0.99 times that limit, with four fifths between 0.78 and 1.22 times, and all between 0.3 and 2.5. Another 70 weak scatterers, whose limit is under 5 µΩ·cm, gave 0.8 to 2.3 times, and 34 that were run with spin 0.2 to 1.9. In semimetals and other hosts with few carriers, 46 gave 0.1 to 3.3 times. That leaves out the cases that we call unresolved and ten whose guests lay in another place, and no larger amount was compared. The functionals share these errors, so their spread is no bound on them.", "lab check": "This method narrowly passed its lab check on crystals. r²SCAN (or PBEsol, for three with moments) was off by a factor of 1.32 on average, where our limit for passing is 1.35, against the measured residual resistivities of 21 crystals with 2 to 26% of vacancies or solutes. It gave 0.6 to 1.3 times the measured value, but 3.5 times for one nitride whose perfect crystal is unstable. It put in the right order all ten pairs that differ only in amount, and whose measured values differ by over 20%. None had interstitials or exchanged atoms, and none was of NiAl, TiN, Ru, Mo, Rh or Ir.", "results": {"r²SCAN": {"the residual resistivity, in µΩ·cm": 69.5, "the same from each cell alone, µΩ·cm": [75.5, 58.3, 74.5], "the same from η of 0.2 to 0.6 eV, µΩ·cm": 71.1, "the same for the perfect crystal, which should give zero, µΩ·cm": 1.1, "states at the Fermi level, per eV and atom": 0.48, "the perfect crystal's states there": 0.37}, "PBEsol": {"the residual resistivity, in µΩ·cm": 68.2, "the same from each cell alone, µΩ·cm": [75.5, 56.6, 72.4], "the same from η of 0.2 to 0.6 eV, µΩ·cm": 70.0, "the same for the perfect crystal, which should give zero, µΩ·cm": 1.0, "states at the Fermi level, per eV and atom": 0.5, "the perfect crystal's states there": 0.37}, "LDA": {"the residual resistivity, in µΩ·cm": 68.1, "the same from each cell alone, µΩ·cm": [75.6, 56.4, 72.3], "the same from η of 0.2 to 0.6 eV, µΩ·cm": 69.9, "the same for the perfect crystal, which should give zero, µΩ·cm": 1.0, "states at the Fermi level, per eV and atom": 0.5, "the perfect crystal's states there": 0.38}}, "the methods' range, as % of their mean": 2, "the resistivity over the number of defects for each 100 of all the sites, µΩ·cm": {"r²SCAN": 5.7, "PBEsol": 5.6, "LDA": 5.6}, "each element's rough share of the states at the Fermi level within the atoms' spheres, in r²SCAN, %": {"Ta": 95, "N": 3, "S": 2}, "the relaxed cells, in PBEsol": {"density, g/cm³": 14.7, "the perfect crystal's density, g/cm³": 15.8, "swelling over the perfect crystal with as many sites, % by volume (unsure by 0.5 points or more)": 9.3, "the largest principal strain of any cell against the perfect crystal, at equal volumes, % (unsure by up to 2 points)": 1.0, "rms move of the atoms from their sites, Å": 0.17, "shortest and typical distance from an atom of the first element to the nearest of the second, Å": {"S–S": [2.81, 3.06], "S–N": [3.07, 3.19], "S–Ta": [2.32, 2.37], "N–N": [3.05, 3.1], "N–Ta": [2.13, 2.16], "Ta–Ta": [2.6, 2.86]}}, "the first cell": {"vectors, Å": [[6.357, -5.513, 9.887], [9.522, 11.016, 0.002], [-7.944, 8.272, 9.886]], "atoms, Å": [["N", 1.53, 19.19, 9.89], ["N", -1.61, 2.68, 14.88], ["N", -3.25, 5.54, 9.91], ["N", 3.17, 0.01, 4.97], ["N", 3.21, 0.03, 9.85], ["N", 3.15, 0.04, 14.84], ["N", 1.65, 2.67, 4.92], ["N", 1.59, 2.67, 9.85], ["N", 1.57, 2.74, 14.84], ["N", -1.63, 8.31, 9.91], ["N", -1.58, 8.31, 14.86], ["N", -3.21, 11.08, 9.86], ["N", 6.36, 0.06, 9.86], ["N", 4.78, 2.73, 9.9], ["N", 3.17, 5.63, 4.81], ["N", 3.17, 5.5, 14.89], ["N", 1.6, 8.3, 4.9], ["N", 1.57, 8.27, 14.89], ["N", -1.65, 13.82, 9.87], ["N", 9.54, 0.0, 9.87], ["N", 0.04, 10.99, 14.89], ["N", 7.95, 2.72, 9.86], ["N", 6.38, 5.49, 14.85], ["N", 4.8, 8.29, 4.89], ["N", 4.8, 8.31, 9.82], ["N", 4.69, 8.23, 14.94], ["N", 3.19, 11.01, 4.93], ["N", 3.16, 11.01, 9.83], ["N", 3.14, 11.04, 14.91], ["N", -0.04, 16.49, 9.89], ["N", 11.09, 2.69, 9.86], ["N", 9.54, 5.53, 4.93], ["N", 7.94, 8.26, 4.9], ["N", 6.38, 10.98, 4.93], ["N", 4.78, 13.74, 4.95], ["N", 4.69, 13.77, 14.87], ["N", 3.15, 16.52, 9.92], ["N", 11.11, 8.28, 4.92], ["N", 11.17, 8.35, 9.91], ["N", 9.55, 10.96, 4.93], ["N", 9.61, 11.03, 9.86], ["N", 9.57, 11.01, 14.84], ["S", -1.51, 2.86, 4.89], ["S", -1.66, 2.71, 9.88], ["S", -3.17, 5.56, 14.85], ["S", -4.85, 8.38, 9.92], ["S", 4.83, -2.79, 9.88], ["S", -0.09, 5.51, 4.84], ["S", 0.13, 5.59, 9.93], ["S", -0.04, 5.51, 14.84], ["S", 7.91, -2.83, 9.89], ["S", 4.83, 2.89, 5.0], ["S", 4.75, 2.69, 14.85], ["S", 3.12, 5.67, 10.1], ["S", 1.66, 8.06, 9.9], ["S", 0.05, 11.03, 9.88], ["S", 6.24, 5.42, 4.92], ["S", 6.42, 5.5, 9.9], ["S", 1.61, 13.7, 9.89], ["S", 9.53, 5.54, 9.88], ["S", 8.0, 8.2, 9.86], ["S", 7.85, 8.38, 14.75], ["S", 6.44, 11.13, 9.86], ["S", 6.37, 10.88, 14.87], ["S", 4.82, 13.69, 9.94], ["S", 12.56, 5.5, 9.89], ["Ta", -0.03, 1.54, 1.42], ["Ta", 1.6, 0.86, 3.74], ["Ta", -1.77, 4.74, 6.38], ["Ta", 0.16, 3.58, 8.53], ["Ta", -1.73, 4.69, 11.23], ["Ta", -0.03, 3.53, 13.58], ["Ta", -1.62, 4.37, 16.2], ["Ta", -0.2, 3.53, 18.32], ["Ta", -3.14, 7.32, 11.16], ["Ta", -1.6, 6.62, 13.43], ["Ta", 4.76, -0.74, 6.25], ["Ta", 6.35, -1.59, 8.49], ["Ta", 3.32, 2.01, 1.49], ["Ta", 4.74, 0.84, 3.72], ["Ta", 4.78, -0.77, 11.11], ["Ta", 0.29, 3.52, 3.47], ["Ta", 3.09, 1.77, 6.24], ["Ta", 4.78, 0.95, 8.64], ["Ta", 3.2, 1.81, 11.08], ["Ta", 4.55, 0.85, 13.31], ["Ta", 3.01, 1.8, 16.19], ["Ta", -1.71, 6.49, 8.68], ["Ta", 1.65, 4.5, 6.07], ["Ta", 3.23, 3.56, 8.66], ["Ta", 1.55, 4.27, 11.31], ["Ta", 3.07, 3.76, 13.56], ["Ta", 1.7, 4.53, 16.12], ["Ta", -3.09, 9.3, 8.61], ["Ta", 0.2, 7.46, 6.32], ["Ta", 1.77, 6.16, 8.17], ["Ta", -0.19, 7.54, 11.32], ["Ta", 1.7, 6.51, 13.63], ["Ta", -0.01, 7.47, 16.14], ["Ta", 1.67, 6.51, 18.46], ["Ta", -1.74, 10.1, 11.15], ["Ta", 0.02, 9.19, 13.66], ["Ta", 6.51, 1.8, 6.29], ["Ta", 7.97, 0.92, 8.66], ["Ta", 4.72, 4.63, 1.19], ["Ta", 6.6, 3.5, 3.51], ["Ta", 7.92, -0.75, 11.13], ["Ta", 3.1, 3.78, 3.64], ["Ta", 6.37, 1.83, 11.09], ["Ta", 1.66, 6.57, 3.59], ["Ta", 4.41, 4.81, 6.43], ["Ta", 6.36, 3.51, 8.6], ["Ta", 4.78, 4.4, 11.28], ["Ta", 6.45, 3.74, 13.56], ["Ta", 4.78, 4.71, 16.15], ["Ta", -0.12, 9.08, 8.52], ["Ta", 3.19, 7.41, 6.06], ["Ta", 4.78, 6.58, 8.54], ["Ta", 3.44, 7.63, 11.49], ["Ta", 4.75, 6.38, 13.72], ["Ta", 3.12, 7.33, 16.09], ["Ta", -1.69, 12.04, 8.59], ["Ta", 1.61, 10.13, 6.13], ["Ta", 3.26, 9.22, 8.56], ["Ta", 1.71, 10.17, 11.3], ["Ta", 3.11, 9.22, 13.73], ["Ta", 1.59, 10.09, 16.1], ["Ta", 3.14, 9.17, 18.53], ["Ta", -0.21, 12.98, 11.27], ["Ta", 1.6, 11.95, 13.68], ["Ta", 6.33, 7.34, 1.22], ["Ta", 8.04, 6.48, 3.65], ["Ta", 9.53, 1.79, 11.09], ["Ta", 4.66, 6.57, 3.53], ["Ta", 8.07, 4.54, 6.19], ["Ta", 9.53, 3.51, 8.56], ["Ta", 7.95, 4.37, 11.32], ["Ta", 3.21, 9.22, 3.73], ["Ta", 6.37, 7.49, 6.16], ["Ta", 7.93, 6.41, 8.24], ["Ta", 6.27, 7.43, 11.28], ["Ta", 7.97, 6.3, 13.59], ["Ta", 6.24, 7.28, 16.11], ["Ta", 1.72, 11.85, 8.38], ["Ta", 4.78, 10.1, 6.11], ["Ta", 6.29, 9.16, 8.48], ["Ta", 4.69, 10.09, 11.08], ["Ta", 5.94, 9.04, 13.38], ["Ta", 4.6, 10.01, 16.21], ["Ta", -0.14, 14.72, 8.63], ["Ta", 3.25, 12.77, 6.15], ["Ta", 4.66, 11.84, 8.41], ["Ta", 3.15, 12.66, 11.37], ["Ta", 4.62, 12.01, 13.65], ["Ta", 3.13, 12.85, 16.08], ["Ta", 12.67, 3.51, 8.6], ["Ta", 1.55, 15.69, 11.19], ["Ta", 3.16, 14.71, 13.63], ["Ta", 7.95, 9.98, 1.28], ["Ta", 9.52, 9.16, 3.7], ["Ta", 11.09, 4.32, 11.32], ["Ta", 6.37, 9.19, 3.7], ["Ta", 9.49, 7.34, 6.09], ["Ta", 11.1, 6.75, 8.44], ["Ta", 9.71, 7.45, 11.34], ["Ta", 4.8, 11.94, 3.75], ["Ta", 7.96, 10.09, 6.12], ["Ta", 9.66, 9.29, 8.55], ["Ta", 8.15, 10.18, 11.23], ["Ta", 9.69, 9.25, 13.55], ["Ta", 8.16, 10.18, 16.3], ["Ta", 3.19, 14.86, 8.54], ["Ta", 6.28, 12.77, 6.15], ["Ta", 8.17, 11.86, 8.4], ["Ta", 6.38, 12.81, 11.58], ["Ta", 8.07, 11.94, 13.61], ["Ta", 6.27, 12.9, 16.13], ["Ta", 7.89, 11.87, 18.59], ["Ta", 4.76, 15.56, 6.13], ["Ta", -3.19, 3.89, 8.47], ["Ta", 4.71, 15.74, 11.22], ["Ta", 6.33, 14.54, 13.64], ["Ta", 12.55, 7.28, 6.21], ["Ta", 14.35, 6.29, 8.51], ["Ta", -6.48, 7.25, 11.2], ["Ta", -4.89, 6.5, 13.54], ["Ta", 12.62, 7.43, 11.31], ["Ta", 7.95, 11.8, 3.68], ["Ta", 1.59, -0.95, 6.16], ["Ta", 3.14, -1.71, 8.58], ["Ta", 1.67, -0.87, 11.1], ["Ta", 3.04, -1.79, 13.54], ["Ta", 0.12, 1.74, 6.2], ["Ta", 1.66, 0.92, 8.63], ["Ta", 0.12, 1.74, 11.2], ["Ta", 1.59, 0.96, 13.62], ["Ta", 0.0, 1.81, 16.06], ["Ta", -4.81, 6.36, 8.63]]}, "run_times": ["relaxations with the learned potential PET-MAD, and not DFT, 4 runs (198 atoms): 35 to 193 s each on 4 vCPUs (AMD EPYC, Intel Xeon).", "PBEsol relaxation, in VASP, 4 runs (198 atoms): 2,072 to 5,949 s each on 32 vCPUs (AMD EPYC, Intel Xeon).", "r²SCAN single point with optical matrix elements, in VASP, 6 runs (198 atoms): 1,182 to 3,856 s each on 32 vCPUs (AMD EPYC, Intel Xeon).", "PBEsol single point with optical matrix elements, in VASP, 6 runs (198 atoms): 949 to 1,914 s each on 32 vCPUs (AMD EPYC, Intel Xeon).", "LDA single point with optical matrix elements, in VASP, 6 runs (198 atoms): 1,019 to 1,995 s each on 32 vCPUs (AMD EPYC, Intel Xeon)."]}